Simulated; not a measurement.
{"formula": "Rb2UF8", "space_group": "Imm2", "property": "band gap", "method": {"name": "HSE06, without phonons or spin–orbit coupling, but for the values that name the coupling", "program": "dft", "known_error": "In our three tests on gaps that end in an empty f level, HSE06 without spin–orbit coupling lay 0 to 1.1 eV above the measured optical gap."}, "notes": ["HSE06's band edges were sought on its k-mesh, at points where the ground state's bands lie at or near their edges, and where its own levels pointed to a narrower gap. So a place that symmetry doesn't fix is usually taken from those bands, and is only rough.", "The change that spin–orbit coupling makes to the gap is from HSE06 made self-consistent with it.", "Coordinates of k are in the reciprocal axes of the conventional cell.", "The remaining notes are on the crystal's structure and ground state.", "In our tests against measurement, r²SCAN bound uranium's fluorides and chlorides too strongly, by 0.06 to 0.24 eV per atom, and most at its highest valences."], "structure": {"cell": {"a": 6.112, "b": 12.45, "c": 5.189}, "sites": [["Rb", "4d", 0, 0.3183, 0], ["U", "2a", 0, 0, 0.1304], ["F", "4c", 0.2733, 0, 0.3737], ["F", "4d", 0, 0.1489, 0.3479], ["F", "8e", 0.2088, 0.1031, 0.9168]], "relaxed_in": "r²SCAN", "starting_structure": "a calculated one from the Alexandria database"}, "values": {"band_gap_eV": 4.64, "gap_type": "indirect", "valence_top_at": "near k = (0.1, 0, 0.39)", "conduction_bottom_at": "zone-boundary point k = (0, 1, 0)", "least_direct_gap_eV": 4.67, "least_direct_gap_at": "near k = (0.07, 0, 0.36)", "band_gap_with_spin_orbit_eV": 4.07, "gap_type_with_spin_orbit": "direct, or nearly so", "least_direct_gap_with_spin_orbit_eV": 4.07}, "ground_state": {"method": "r²SCAN", "program": "dft", "energy_above_hull_meV_per_atom": 0, "band_gap_eV": 3.25, "band_gap_with_spin_orbit_eV": 2.69, "magnetic_order": "none"}, "run_times": {"this_property": ["HSE06 single point with band energies, 2 runs (11 atoms): 42 s (16 k-points, bands at 4 k-points) and 47 s (32 k-points, bands at 5 k-points) on 16 vCPUs (AMD EPYC).", "HSE06+SOC single point with band energies (11 atoms, 16 k-points, bands at 4 k-points): 2.0 min on 16 vCPUs (AMD EPYC).", "Together these used 56 vCPU-minutes."]}}